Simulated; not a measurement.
{"formula": "CsTcO4", "space_group": "I4_1/a", "property": "effective masses", "method": {"name": "r²SCAN without spin–orbit coupling or phonons, as the bare bands' conductivity masses, averaged over each edge's carriers at 300 K", "program": "The DFT code and BoltzTraP2 26.3.1"}, "notes": ["A carrier's mass is the harmonic mean over directions.", "The distance to the next band is the least at one k-point, among the states within 0.1 eV of the edge.", "Coordinates of k are in the reciprocal axes of the conventional cell.", "The remaining notes are on the crystal's structure and ground state.", "The gap in r²SCAN is typically 20 to 30% too narrow, by our tests."], "caution": "Some of these results are doubtful; see the notes after them.", "structure": {"origin_choice": 2, "cell": {"a": 5.989, "c": 14.245}, "sites": [["Cs", "4a", 0, 0.25, 0.125], ["Tc", "4b", 0, 0.25, 0.625], ["O", "16f", 0.0787, 0.029, 0.694]], "relaxed_in": "r²SCAN", "starting_structure": "a calculated one from the Open Quantum Materials Database"}, "values": {"electron_mass_mₑ": 4.8, "electron_masses_by_direction_mₑ": {"in the ab plane": 3.9, "along c": 8.5}, "electron_density_of_states_mass_mₑ": 5.5, "effective_density_of_conduction_states_at_300_K_per_cm3": 3.2e+20, "conduction_bottom_at": "Γ", "distance_to_the_next_conduction_band_eV": 0.0, "hole_mass_mₑ": 13, "hole_masses_by_direction_mₑ": {"in the ab plane": 11, "along c": 22}, "hole_density_of_states_mass_mₑ": 18, "effective_density_of_valence_states_at_300_K_per_cm3": 1.9e+21, "valence_top_at": "near k = (0.24, 0.09, 0.01)", "distance_to_the_next_valence_band_eV": 0.0}, "ground_state": {"method": "r²SCAN", "program": "dft", "energy_above_hull_meV_per_atom": 5, "magnetic_order": "none"}, "notes_on_the_results": {"notes": ["The remaining notes are on the crystal's structure and ground state.", "The crystal lies 5 meV per atom above another structure of this formula, one from the Materials Project in space group Pnma."], "on_the_method": {"known_error": "We have no test on bands as narrow as its electrons' and holes', whose masses depend strongly on the functional, and whose real carriers often hop as small polarons."}}, "run_times": {"this_property": ["r²SCAN single point with band energies, 2 runs (12 atoms, 32 k-points): 7 s (bands at 1 k-point) and 8 s (bands at 34 k-points) on 4 vCPUs (AMD EPYC).", "r²SCAN single point with band energies, 4 runs (12 atoms, 32 k-points): from 11 s (bands at 227 k-points) to 23 s (bands at 320 k-points) on 16 vCPUs (AMD EPYC), summing to 68 s.", "BoltzTraP2, band interpolation and Boltzmann transport (12 atoms, 12 bands, 410 irreducible k-points): 7 s on 4 vCPUs (Intel Xeon).", "Together these used 20 vCPU-minutes."]}}